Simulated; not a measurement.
{"film": "amorphous Ga₂O₃", "defect": "one added H", "method": "Plane-wave PAW DFT in VASP 6.6.1, with the potentials In_d, Ga_d_GW, Zn, O and H, at 450 eV, in a periodic amorphous cell of about 72 metal atoms, made self-consistent at the one k-point (¼, ¼, ¼). Each run begins with a rough one in PBEsol, which in a charged cell gives a BRMIX warning, as it starts from neutral atoms. Every run is a single point at a structure that r²SCAN relaxed in our DFT code, in a cell that a learned potential had quenched. A defect's structure is a minimum from a search about one site. It needn't be the lowest there, nor its charge the stable one. The cell has one defect for about 100 O, and a uniform background cancels any charge. Its O are matched to the perfect film's by the least movement, which also names any vacant site, and a distance from the defect is from the nearest of that site and its H. r²SCAN and LAK are meta-GGAs, and HSE06 is a screened hybrid. A shift is a core electron's binding energy, as XPS sees it, less its element's mean in the perfect cell. An initial-state shift has no hole, and is that of the depth of r²SCAN's 1s level, for the metals too. A shift with the hole comes from the cost in total energy of taking an electron from one atom's O 1s, In 3d, Ga 2p or Zn 2p shell and out of the cell, while the valence electrons relax, without spin, and the atoms and the other core electrons are held. That cost less the 1s level's depth is set against its mean over eight O, or two atoms of that metal, drawn at random from the perfect cell, and the difference is added to the initial-state shift. A defect's cell is aligned with the perfect one on the levels of the half of the atoms that lie furthest from the defect. The atoms described are any hydroxyl's O, the nearest metal to any H on metal and, where electrons are trapped, the nearby metal or pair of metals whose spheres gain most s electrons in r²SCAN. Beside an H, those must also match the metals that hold the electrons in our DFT code. If that leaves no O or no metal, the most changed one is added, which is that within 4 Å whose 1s level the defect moves most, up or down. In, Ga and Zn count as bonded to O within 2.65, 2.35 and 2.5 Å, and to H within 2.45, 2.2 and 2.25, and H to O within 1.3.", "film's_making": "The film is modelled by 8 cubic, periodic and stoichiometric cells of 180 atoms, with no surface and no hydrogen of their own. A learned potential cooled each from a melt, at 10 K/ps from 1,900 to 700 K, at no pressure. r²SCAN relaxed the cells to zero pressure, though a cube keeps a shear stress of about 1 GPa, and aged them: it put a vacancy (neutral, and +2) or a proton at each O, or a hydride beside each metal atom, relaxed, undid that and relaxed again, and kept any form that was over 0.04 eV lower with no O–O or metal–metal bond. A wider search can still find lower ones. A sputtered or ALD film isn't made so, and its structure may differ.", "known_errors": "An initial-state shift can have the wrong sign beside a defect: in our first 450 or so defects, r²SCAN's hole added 0.4 to 1.0 eV at a hydroxyl, and took 0.3 to 1.0 eV from a metal with trapped electrons, 0.2 ± 0.1 from a hydride's metal and 0.1 ± 0.2 from an O beside a vacancy. Beside a charged defect that was alone, with no free carriers, the shifts would be roughly 0.2 eV higher for each positive charge and lower for each negative one, which can be 100% of them, and that isn't added. The few drawn atoms leave the zero of the shifts with a hole unsure by about 0.04 eV, or 8% of a shift of 0.5 eV. In five defects' cells, a cutoff of 600 eV or four k-points moved r²SCAN's shifts by at most 0.01 eV, or 2% of their mean size. Between gases, such shifts were within about 5% of those of PySCF with all electrons, though each metal had only two or three gases. No larger cell was tried, and no second code has repeated a film.", "lab_check": "Against hydroxyls' measured O 1s shifts in eight crystalline hydroxides and oxyhydroxides, r²SCAN's were 14% (0.16 eV) off on average, mostly too small, which passes our bar of 25%. LAK's and HSE06's were 12% off. In amorphous InGaZnO₄, ZnGa₂O₄ and ZnAl₂O₄, seven separations of O 1s from a metal's line, less the same in that metal's own oxide, were 92% (0.23 eV) off in r²SCAN, which misses that bar, though the sources themselves scatter by 0.1 to 0.3 eV. The shifts of metal–metal bonds in GaSe and InSe had the right sign and were 33% too small, but are too few for a test. No shift at a vacancy or a hydride was checked.", "series": "XPS shifts: added H atoms in amorphous Ga₂O₃", "cell": {"name": "cell 4, site 93", "atoms_with_no_defect": "Ga72 O108", "side_Å": 12.82, "film's_density_g/cm³": 5.26}, "charge": "−1", "hydrogen_is": "H on metal", "atoms_within_4_Å_of_the_defect_or_described_below,_by_their_numbers_in_this_cell,_xyz_in_Å": "H 180: 0.00 0.00 0.00; Ga 10: -1.21 -0.87 -0.36; O 88: 1.11 -2.37 -0.10; O 111: 2.59 0.24 -0.46; O 164: -2.66 -0.10 0.54; O 95: 0.36 1.49 -2.31; O 165: -1.25 2.59 0.18; O 140: -1.84 -0.84 -2.15; Ga 41: 2.00 0.61 -2.19; O 93: 1.11 -0.96 -2.66; Ga 14: 0.05 2.86 -1.10; Ga 55: 1.13 -0.28 2.85; O 150: -1.62 -2.67 0.07; O 131: 0.00 -1.78 2.63; Ga 62: -1.08 2.26 2.02; O 163: 1.98 1.30 2.24; O 128: -0.49 0.89 3.13; Ga 45: -0.64 0.00 -3.25; Ga 61: 2.78 1.72 0.61; O 121: 1.64 3.03 -0.12; O 161: 2.53 -1.38 2.02; Ga 49: 3.36 -1.20 0.44; Ga 31: 2.08 -2.49 -1.81; Ga 4: 1.40 -2.97 1.80; Ga 9: -0.15 -3.83 -0.47", "about_this_form": ["This form came from a search for H on metal, which usually isn't the lowest at this charge: in r²SCAN a hydroxyl beside a metal–metal bond is often lower."], "atoms": [{"line": "O 1s of atom 88", "is": "the most changed O within 4 Å", "neighbours_(and_how_many_O_each_metal_has)": "Ga at 1.96 Å (5 O), Ga at 1.97 Å (5 O), Ga at 2.01 Å (6 O)", "from_the_defect_Å": 2.62, "in_the_perfect_film": "Ga at 1.87 Å (4 O), Ga at 1.96 Å (5 O), Ga at 2.08 Å (5 O)", "moved_from_there_Å": 0.85, "initial-state_shift_in_r²SCAN_eV": -1.17, "of_which_the_change_from_the_perfect_film_eV": -0.89, "shift_with_the_hole_eV": {"r²SCAN": -1.33, "LAK": -1.36, "HSE06": -1.36}}, {"line": "Ga 2p of atom 10", "is": "the nearest metal to an H on metal", "neighbours": "O at 1.87, 1.89 and 1.90 Å; H at 1.53 Å; nearest metal Ga at 3.04 Å", "from_the_defect_Å": 1.53, "in_the_perfect_film": "O at 1.85, 1.86, 1.87 and 1.88 Å; nearest metal Ga at 2.79 Å", "moved_from_there_Å": 0.41, "initial-state_shift_in_r²SCAN_eV": -0.35, "of_which_the_change_from_the_perfect_film_eV": -0.42, "shift_with_the_hole_eV": {"r²SCAN": -0.41, "LAK": -0.44, "HSE06": -0.47}}], "other_atoms_within_4_Å": {"columns": "the atom (and its neighbours), its distance from the defect in Å, its initial-state shift in r²SCAN, and the change in that from the perfect film, in eV", "rows": ["O 111 (Ga3) 2.64 0.29 -0.13", "O 164 (Ga3) 2.72 -0.51 -0.39", "O 95 (Ga3) 2.77 0.21 -0.11", "O 165 (Ga3) 2.88 0.49 0.05", "O 140 (Ga3) 2.95 -0.17 -0.22", "Ga 41 (4 O) 3.03 -0.14 -0.06", "O 93 (Ga4) 3.04 0.06 -0.15", "Ga 14 (4 O) 3.07 0.29 0.08", "Ga 55 (5 O) 3.08 -0.19 -0.16", "O 150 (Ga3) 3.12 0.06 -0.07", "O 131 (Ga3) 3.18 -0.52 0.03", "Ga 62 (4 O) 3.22 0.26 -0.03", "O 163 (Ga3) 3.26 0.14 -0.09", "O 128 (Ga3) 3.29 0.19 -0.20", "Ga 45 (5 O) 3.32 -0.03 -0.11", "Ga 61 (4 O) 3.32 0.05 -0.05", "O 121 (Ga3) 3.45 0.61 -0.01", "O 161 (Ga3) 3.52 -0.37 -0.56", "Ga 49 (4 O) 3.60 -0.02 -0.28", "Ga 31 (5 O) 3.71 -0.42 -0.35", "Ga 4 (6 O, was 5 O) 3.74 -0.47 -0.50", "Ga 9 (5 O) 3.86 -0.41 -0.19"]}, "initial-state_shifts_in_r²SCAN_of_the_cell's_108_O": {"mean_change_from_the_perfect_film_of_the_13_within_4_Å_eV": -0.21, "greatest_eV": {"here": 0.83, "at_the_same_sites_in_the_perfect_film": 0.87}, "number_over_+0.8_eV": {"here": 2, "at_the_same_sites_in_the_perfect_film": 2}}, "rough_addition_to_the_shifts_beside_the_defect_if_it_were_alone,_with_no_background_or_free_carriers,_as_a_point_charge_in_the_film's_calculated_static_permittivity_eV": -0.24, "mean_seconds_for_one_hole_on_16_vCPUs,_with_the_last_two_starting_from_r²SCAN's_orbitals": {"the start in PBEsol": 242, "r²SCAN": 328, "LAK": 306, "HSE06": 2342}, "run_times": ["r²SCAN ground state, with core levels and field gradients, in VASP, 2 runs (180 to 181 atoms): 483 to 496 s each on 16 vCPUs (AMD EPYC, Intel Xeon).", "single points with a core hole in r²SCAN, then LAK, then HSE06, in VASP, 2 runs (181 atoms): 3,058 to 3,381 s each on 16 vCPUs (AMD EPYC, Intel Xeon).", "LAK ground state, with core levels and field gradients, in VASP (181 atoms): 922 s on 16 vCPUs (Intel Xeon).", "HSE06 ground state, with core levels and field gradients, in VASP (181 atoms): 3,047 s on 16 vCPUs (AMD EPYC)."]}